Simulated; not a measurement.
{"formula": "RuIrGaAl", "space_group": "F-43m", "property": "plasma frequency and Fermi velocity", "method": {"name": "r²SCAN", "program": "The DFT code and BoltzTraP2 26.3.1", "known_error": "In our tests on 28 metals, its plasma frequencies missed the measured ones by 13% in the median and were mostly too high, most of all in the magnets Fe and FeSn, at 1.7 and 2.6 times the measured."}, "notes": ["BoltzTraP2 interpolated the bands from 145 irreducible k-points. The sums over the Fermi surface are at 300 K, without spin–orbit coupling. The plasma frequency is Drude's, unscreened. All electrons are taken to have one mean free path λ, which isn't calculated. Correlations that make electrons heavier are left out."], "values": {"plasma_frequency_eV": 6.65, "rms_fermi_velocity_1e5_m_per_s": 9.77, "resistivity_times_mean_free_path_1e-16_ohm_m2": 10.9}, "structure": {"cell": {"a": 5.989}, "sites": [["Ru", "4a", 0, 0, 0], ["Ir", "4b", 0.5, 0.5, 0.5], ["Ga", "4c", 0.25, 0.25, 0.25], ["Al", "4d", 0.75, 0.75, 0.75]], "relaxed_in": "r²SCAN", "starting_structure": "a calculated one from the Alexandria database"}, "ground_state": {"method": "r²SCAN", "program": "dft", "energy_above_hull_meV_per_atom": 9, "magnetic_order": "none"}, "notes_on_the_results": {"notes": ["On their own k-mesh, these sums have 0.24 states per eV and atom at the Fermi level."]}, "run_times": {"this_property": ["r²SCAN single point with band energies, 3 runs (4 atoms, 9×9×9 k-mesh): from 6 s (bands at 56 k-points) to 13 s (bands at 320 k-points) on 4 vCPUs (AMD EPYC), summing to 26 s.", "BoltzTraP2, band interpolation and Boltzmann transport, 2 runs (4 atoms, 6 bands): 7 s (145 irreducible k-points) and 9 s (56 irreducible k-points) on 4 vCPUs (AMD EPYC).", "Together these used 2.8 vCPU-minutes."]}}